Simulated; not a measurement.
{"formula": "YAg3Sc2Se6", "space_group": "C2/m", "property": "band gap", "method": {"name": "HSE06, without phonons or spin–orbit coupling, but for the values that name the coupling", "program": "dft", "known_error": "In our tests on 80 compounds of Cu or Ag, HSE06 missed the measured gap by 0.35 eV on average, and was usually too narrow."}, "notes": ["HSE06's band edges were sought on its k-mesh, at points where the ground state's bands lie at or near their edges, and where its own levels pointed to a narrower gap. So a place that symmetry doesn't fix is usually taken from those bands, and is only rough.", "Coordinates of k are in the reciprocal axes of the conventional cell."], "values": {"band_gap_eV": 2.07, "gap_type": "indirect", "valence_top_at": "zone-boundary point k = (0, 0, 0.5)", "conduction_bottom_at": "zone-boundary point k = (0, 1, 0)", "least_direct_gap_eV": 2.32, "least_direct_gap_at": "near k = (0, 0.78, 0)", "band_gap_with_spin_orbit_eV": 1.98}, "structure": {"cell": {"a": 6.938, "b": 12.028, "c": 6.929, "beta": 109.3}, "sites": [["Ag", "2a", 0, 0, 0], ["Ag", "4g", 0, 0.3396, 0], ["Y", "2d", 0, 0.5, 0.5], ["Sc", "4h", 0, 0.1681, 0.5], ["Se", "4i", 0.2307, 0, 0.7355], ["Se", "8j", 0.249, 0.1733, 0.2651]], "relaxed_in": "r²SCAN", "starting_structure": "a calculated one from the Alexandria database"}, "ground_state": {"method": "r²SCAN", "program": "dft", "energy_above_hull_meV_per_atom": 42, "band_gap_eV": 1.46, "magnetic_order": "none"}, "notes_on_the_results": {"notes": ["The gap with spin–orbit coupling is HSE06's, less the 0.09 eV that the coupling takes from the gap in r²SCAN on this structure."]}, "run_times": {"this_property": ["HSE06 single point with band energies (12 atoms, 4×4×4 k-mesh, bands at 5 k-points): 33 s on 16 vCPUs (AMD EPYC).", "r²SCAN+SOC single point with band energies (12 atoms, 36 k-points, with a search for the band edges over many further k-points): 18 s on 16 vCPUs (AMD EPYC).", "Together these used 14 vCPU-minutes.", "Of these, the runs added for a study of the band edges with spin–orbit coupling (methods run: r²SCAN+SOC) used 4.8 vCPU-minutes.", "A calculation may also rest on runs that weren't added for it."]}}